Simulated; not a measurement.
{"material": "R-3m PtCoO₂(01-12) on Pm-3m ScPt(110)", "family": "joints between two conductors", "design": {"substrate": "ScPt", "film": "PtCoO2", "fit": 1}, "method": "One abrupt interface between two stoichiometric slabs in vacuum, at 0 K, with the film strained to the substrate. Indices are on the axes of each space group's standard setting. Each crystal was relaxed beforehand in r²SCAN+rVV10 in VASP. The learned potential PET-MAD ranked its faces and endings, and with D3 chose the arrangement, and but for magnetic metals and some other magnets set the film's thinning and inner displacements and each slab's far face, which DFT holds as they are. r²SCAN+rVV10 in our DFT code (PAW, 480 eV, dipole correction) relaxed up to 6 Å on each side of the interface, and the same atoms of each slab alone, for up to three pairs of endings. The values are those of the pair with the highest work of separation less the cost of its two cuts, which is the potential's less what the bare slabs gain in DFT.", "check_against_measurements": {"summary": "The works were compared with published values for 30 pairs. The 6 pairs of solid elements, whose values rest on estimated surface energies, were 0.27 J/m² off (root mean square), but the 24 of a metal on a carbide, nitride or boride, mostly measured as liquid drops and then raised by 28% (the median by which the solid metals' calculated surface energies exceed their liquids' measured surface tensions), were 1.3 J/m² too high on average, and their differences hardly beat predicting none (1.15 against 1.26 J/m²). The work functions of 41 faces, nearly all of elements, were 0.31 eV off, and 0.11 eV too low on average. Works between other compounds, and the distance, are unchecked. About a fifth of the library was added after this comparison: most of its magnets, ordered alloys and semimetals, every crystal of over 24 atoms, and those with Pr, Nd or a noble gas.", "properties": {"work of separation": {"bar": "missed, with an error in a change of 1.18 J/m², against a bar of 0.45 and 1.44 for predicting no change", "least_change_taken_as_resolved": "1.45 J/m²"}, "contact potential": {"bar": "missed, with an error in a change of 0.41 eV, against a bar of 0.30 and 0.82 for predicting no change", "least_change_taken_as_resolved": "0.45 eV"}}}, "warnings": ["Nothing tests how far the two crystals would react in time, or whether this interface could be grown. Other faces, endings or oxygen contents can give very different values."], "substrate": {"formula": "ScPt", "space_group": "Pm-3m", "lattice_lengths_A": [3.282, 3.282, 3.282], "face": "(110)", "cells_in_the_ending": 1, "outer_planes_before_relaxing": "ScPt, ScPt at 2.3 Å", "on_the_relaxed_bare_face": "each element's outermost atom lies at a depth of 0.0 Å for Sc and 0.3 Å for Pt", "bare_work_function_eV": 3.71}, "film": {"formula": "PtCoO2", "space_group": "R-3m", "lattice_lengths_A": [2.815, 2.815, 17.819], "face": "(01-12)", "cells_in_the_ending": 1, "outer_planes_before_relaxing": "O, PtCo at 0.5 Å, O at 1.1 Å, O at 2.4 Å", "on_the_relaxed_bare_face": "each element's outermost atom lies at a depth of 0.0 Å for O, 0.5 Å for Co and 0.5 Å for Pt", "note": "The lattice lengths are the unstrained crystal's, and the bare levels the strained film's.", "bare_work_function_eV": 5.02}, "fit": "6 cells of PtCoO₂(01-12) on 7 of ScPt(110), with [2-1-10] along [1-11], in 106.6 Å² and 190 atoms; the film is strained by +3.9% and −1.3% in the plane and −0.8% along its normal", "values": {"work_of_separation_J_per_m2": 2.84, "shortest_distance_across_A": 1.96, "contact_potential_eV": 1.31}, "standard_errors": {}, "definitions": {"work_of_separation_J_per_m2": "The energy to part the interface into two relaxed slabs, with the film still strained.", "shortest_distance_across_A": "The shortest distance between an atom of the substrate and one of the film.", "contact_potential_eV": "The film's work function less the substrate's, on the bare faces that join."}, "search": ["the learned potential PET-MAD, with D3's dispersion, relaxed 32 placings, and has a work of separation of 2.98 J/m² for this one", "ScPt ends, before relaxing and in one cell of its face, in ScPt, ScPt at 2.3 Å", "PtCoO₂ ends, before relaxing and in one cell of its face, in O, PtCo at 0.5 Å, O at 1.1 Å, O at 2.4 Å"], "other_endings": [], "bonding": "shortest distance across 1.96 Å (O–Sc, the film's atom first); contacts within 1.17 times their covalent radii and 0.7 Å of both atoms' shortest: O–Sc 7.5 per nm² at 1.96–2.61 Å, O–Pt 0.9 per nm² at 2.22 Å, Co–Sc 6.6 per nm² at 2.45–3.08 Å, Pt–Sc 5.6 per nm² at 2.50–2.81 Å, Co–Pt 4.7 per nm² at 2.66–3.02 Å, Pt–Pt 5.6 per nm² at 2.75–3.06 Å", "structure": {"cell_A": [[3.282, 4.642, 0.0], [-16.41, 9.283, 0.0], [0.0, 0.0, 34.56]], "symbols": "Sc Pt Sc Pt Sc Pt Sc Pt Sc Pt Sc Pt Sc Pt Sc Pt Sc Pt Sc Pt Sc Pt Sc Pt Sc Pt Sc Pt Sc Pt Sc Pt Sc Pt Sc Pt Sc Pt Sc Pt Sc Pt Sc Pt Sc Pt Sc Pt Sc Pt Sc Pt Sc Pt Sc Pt Sc Pt Sc Pt Sc Pt Sc Pt Sc Pt Sc Pt Sc Pt O Co Pt O O Co Pt O O Co Pt O O Co Pt O O Co Pt O O Co Pt O O Co Pt O O Co Pt O O Co Pt O O Co Pt O O Co Pt O O Co Pt O O Co Pt O O Co Pt O O Co Pt O O Co Pt O O Co Pt O O Co Pt O O Co Pt O O Co Pt O O Co Pt O O Co Pt O O Co Pt O O Co Pt O O Co Pt O O Co Pt O O Co Pt O O Co Pt O O Co Pt O O Co Pt O", "substrate_atoms": 70, "positions_from_the_learned_potential_A": [[-13.13, 9.27, 6.64], [-11.49, 11.59, 6.89], [-13.13, 11.59, 8.98], [-11.49, 9.27, 8.94], [-13.13, 9.28, 11.27], [-11.49, 11.6, 11.27], [-13.13, 11.56, 13.54], [-11.61, 9.22, 13.6], [-13.23, 9.02, 16.05], [-11.57, 11.23, 15.8], [-9.84, 9.27, 6.64], [-11.49, 6.95, 6.89], [-9.85, 11.59, 8.98], [-8.21, 9.27, 8.94], [-9.85, 9.28, 11.27], [-11.49, 6.96, 11.27], [-10.0, 11.52, 13.5], [-8.14, 9.33, 13.53], [-9.8, 8.99, 15.91], [-11.71, 6.92, 15.44], [-6.56, 4.63, 6.64], [-4.92, 6.95, 6.89], [-6.56, 6.95, 8.98], [-4.93, 4.63, 8.94], [-6.56, 4.64, 11.27], [-4.92, 6.96, 11.27], [-6.4, 7.04, 13.49], [-4.89, 4.69, 13.69], [-6.53, 4.92, 16.13], [-4.99, 7.36, 15.8], [-6.56, 9.27, 6.64], [-8.2, 6.95, 6.89], [-9.85, 6.95, 8.98], [-4.93, 9.27, 8.94], [-6.56, 9.28, 11.27], [-8.21, 6.96, 11.27], [-9.8, 7.0, 13.5], [-8.07, 4.74, 13.65], [-6.58, 9.72, 16.01], [-7.94, 7.18, 15.48], [-3.28, 4.63, 6.64], [-1.64, 6.95, 6.89], [-3.28, 6.95, 8.98], [-1.64, 4.63, 8.94], [-3.28, 4.64, 11.27], [-1.64, 6.96, 11.27], [-3.24, 7.01, 13.74], [-1.7, 4.63, 13.62], [-3.37, 4.7, 16.15], [-1.31, 6.57, 15.63], [-13.13, 13.92, 6.64], [-14.77, 11.59, 6.89], [-0.0, 2.31, 8.98], [-14.77, 9.27, 8.94], [0.0, 0.0, 11.27], [1.64, 2.32, 11.27], [-0.08, 2.27, 13.56], [-14.77, 9.26, 13.56], [-13.21, 13.68, 15.87], [-14.79, 11.27, 15.52], [0.0, 4.63, 6.64], [-1.64, 2.31, 6.89], [-3.28, 2.31, 8.98], [1.64, 4.63, 8.94], [-0.0, 4.64, 11.27], [-1.64, 2.32, 11.27], [-3.27, 2.33, 13.53], [1.51, 4.57, 13.59], [-0.07, 4.29, 16.21], [-1.67, 2.08, 15.72], [-4.06, 3.09, 27.92], [-2.35, 3.61, 27.45], [-5.54, 4.29, 27.41], [-2.16, 1.7, 27.03], [-2.66, 3.82, 25.65], [-2.53, 1.97, 25.18], [-4.18, 5.07, 25.13], [-0.78, 2.45, 24.66], [-2.94, 2.26, 23.35], [-1.17, 2.73, 22.85], [-4.46, 3.51, 22.85], [-1.05, 0.89, 22.35], [-1.56, 3.02, 21.02], [-1.43, 1.18, 20.53], [-3.1, 4.24, 20.54], [-4.61, 5.47, 20.02], [-1.83, 1.46, 18.68], [-5.01, 5.81, 18.11], [-3.35, 2.68, 18.1], [-4.93, 4.0, 17.44], [-12.27, 13.15, 27.92], [-13.84, 9.02, 27.45], [-0.61, 0.42, 27.41], [-10.36, 11.76, 27.03], [-14.15, 9.23, 25.65], [-10.74, 12.03, 25.18], [0.74, 1.2, 25.13], [-12.26, 7.86, 24.66], [-11.14, 12.31, 23.35], [-12.66, 8.15, 22.85], [-12.66, 13.56, 22.85], [-9.25, 10.95, 22.35], [-13.05, 8.43, 21.02], [-9.63, 11.22, 20.52], [-14.57, 9.68, 20.54], [0.34, 1.66, 20.03], [-10.01, 11.52, 18.67], [-0.06, 1.94, 18.15], [-11.51, 12.76, 18.19], [-16.31, 9.37, 17.8], [-7.34, 9.28, 27.92], [-8.92, 5.15, 27.45], [-8.82, 10.48, 27.41], [-5.44, 7.89, 27.03], [-9.22, 5.36, 25.65], [-5.82, 8.16, 25.18], [-10.75, 6.61, 25.13], [-4.06, 8.64, 24.66], [-6.22, 8.45, 23.35], [-4.46, 8.92, 22.85], [-7.74, 9.69, 22.85], [-4.33, 7.07, 22.36], [-4.84, 9.18, 21.02], [-4.71, 7.32, 20.54], [-9.65, 5.81, 20.54], [-11.16, 7.06, 20.02], [-5.11, 7.59, 18.74], [-11.53, 7.32, 18.11], [-6.65, 8.79, 18.35], [-8.11, 10.04, 17.63], [-2.42, 5.41, 27.92], [-0.71, 5.93, 27.45], [-3.9, 6.61, 27.41], [-0.52, 4.02, 27.03], [-1.02, 6.14, 25.65], [-0.89, 4.29, 25.18], [-2.54, 7.39, 25.13], [0.86, 4.77, 24.66], [-1.3, 4.58, 23.35], [0.47, 5.05, 22.85], [-2.82, 5.83, 22.85], [0.59, 3.21, 22.34], [0.08, 5.34, 21.02], [0.22, 3.49, 20.52], [-1.44, 6.6, 20.56], [-2.95, 7.81, 20.04], [-0.16, 3.81, 18.61], [-3.4, 8.02, 18.09], [-1.72, 5.03, 18.27], [-3.24, 6.18, 17.7], [-13.91, 10.82, 27.92], [-12.2, 11.34, 27.45], [1.03, 2.74, 27.41], [-12.0, 9.44, 27.03], [-12.5, 11.55, 25.65], [-12.38, 9.71, 25.18], [2.38, 3.52, 25.13], [-10.62, 10.19, 24.66], [-12.78, 9.99, 23.35], [-11.02, 10.47, 22.85], [-14.3, 11.24, 22.85], [-10.9, 8.62, 22.35], [-11.4, 10.75, 21.02], [-11.28, 8.9, 20.52], [-12.92, 12.02, 20.6], [1.98, 3.96, 20.1], [-11.69, 9.2, 18.66], [1.62, 4.27, 18.19], [-13.19, 10.5, 18.25], [1.72, 2.45, 17.71], [-8.98, 6.96, 27.92], [-7.28, 7.47, 27.45], [-10.46, 8.16, 27.41], [-7.08, 5.57, 27.03], [-7.58, 7.69, 25.65], [-7.46, 5.84, 25.18], [-9.11, 8.93, 25.13], [-5.7, 6.32, 24.66], [-7.86, 6.13, 23.35], [-6.1, 6.6, 22.85], [-9.38, 7.37, 22.85], [-5.98, 4.75, 22.32], [-6.49, 6.86, 21.02], [-6.37, 5.01, 20.49], [-8.03, 8.11, 20.6], [-9.51, 9.36, 20.1], [-6.8, 5.27, 18.53], [-9.93, 9.7, 18.21], [-8.32, 6.55, 18.13], [-9.8, 7.86, 17.67]], "relaxed_positions_A": [[-13.13, 9.27, 6.64], [-11.49, 11.59, 6.89], [-13.13, 11.59, 8.98], [-11.49, 9.27, 8.94], [-13.13, 9.28, 11.27], [-11.49, 11.6, 11.27], [-13.14, 11.42, 13.59], [-11.58, 9.08, 13.63], [-13.2, 8.94, 16.05], [-11.44, 11.12, 15.9], [-9.84, 9.27, 6.64], [-11.49, 6.95, 6.89], [-9.85, 11.59, 8.98], [-8.21, 9.27, 8.94], [-9.85, 9.28, 11.27], [-11.49, 6.96, 11.27], [-10.0, 11.45, 13.53], [-8.2, 9.24, 13.5], [-9.86, 8.8, 15.91], [-11.76, 6.73, 15.55], [-6.56, 4.63, 6.64], [-4.92, 6.95, 6.89], [-6.56, 6.95, 8.98], [-4.93, 4.63, 8.94], [-6.56, 4.64, 11.27], [-4.92, 6.96, 11.27], [-6.41, 7.0, 13.5], [-4.85, 4.62, 13.66], [-6.47, 4.82, 16.05], [-4.97, 7.29, 15.77], [-6.56, 9.27, 6.64], [-8.2, 6.95, 6.89], [-9.85, 6.95, 8.98], [-4.93, 9.27, 8.94], [-6.56, 9.28, 11.27], [-8.21, 6.96, 11.27], [-9.84, 6.88, 13.51], [-8.06, 4.66, 13.6], [-6.54, 9.56, 15.96], [-7.96, 7.03, 15.49], [-3.28, 4.63, 6.64], [-1.64, 6.95, 6.89], [-3.28, 6.95, 8.98], [-1.64, 4.63, 8.94], [-3.28, 4.64, 11.27], [-1.64, 6.96, 11.27], [-3.19, 6.97, 13.71], [-1.68, 4.59, 13.56], [-3.37, 4.76, 16.15], [-1.27, 6.47, 15.67], [-13.13, 13.92, 6.64], [-14.77, 11.59, 6.89], [-0.0, 2.31, 8.98], [-14.77, 9.27, 8.94], [0.0, 0.0, 11.27], [1.64, 2.32, 11.27], [-0.1, 2.19, 13.58], [-14.84, 9.12, 13.5], [-13.23, 13.4, 15.95], [-14.88, 11.0, 15.52], [0.0, 4.63, 6.64], [-1.64, 2.31, 6.89], [-3.28, 2.31, 8.98], [1.64, 4.63, 8.94], [0.0, 4.64, 11.27], [-1.64, 2.32, 11.27], [-3.23, 2.28, 13.59], [1.54, 4.45, 13.57], [-0.12, 4.14, 16.24], [-1.59, 1.81, 15.8], [-4.06, 3.14, 27.94], [-2.35, 3.66, 27.46], [-5.53, 4.34, 27.42], [-2.16, 1.75, 27.05], [-2.66, 3.87, 25.66], [-2.53, 2.02, 25.19], [-4.18, 5.12, 25.14], [-0.77, 2.5, 24.68], [-2.93, 2.31, 23.36], [-1.17, 2.79, 22.86], [-4.45, 3.56, 22.86], [-1.04, 0.93, 22.36], [-1.56, 3.07, 21.03], [-1.42, 1.22, 20.53], [-3.1, 4.29, 20.55], [-4.61, 5.51, 20.03], [-1.83, 1.53, 18.69], [-5.03, 5.85, 18.11], [-3.36, 2.75, 18.11], [-4.94, 4.03, 17.45], [-12.26, 13.2, 27.94], [-13.84, 9.07, 27.46], [-0.61, 0.48, 27.42], [-10.36, 11.81, 27.05], [-14.14, 9.29, 25.66], [-10.74, 12.08, 25.19], [0.74, 1.25, 25.14], [-12.26, 7.92, 24.68], [-11.14, 12.37, 23.36], [-12.66, 8.2, 22.86], [-12.66, 13.62, 22.86], [-9.25, 10.99, 22.37], [-13.05, 8.48, 21.03], [-9.63, 11.27, 20.53], [-14.56, 9.74, 20.54], [0.35, 1.71, 20.03], [-10.01, 11.56, 18.7], [-0.08, 1.99, 18.1], [-11.51, 12.82, 18.23], [-16.31, 9.43, 17.78], [-7.34, 9.33, 27.94], [-8.92, 5.21, 27.46], [-8.82, 10.53, 27.42], [-5.44, 7.94, 27.05], [-9.22, 5.42, 25.66], [-5.81, 8.21, 25.19], [-10.74, 6.67, 25.14], [-4.06, 8.69, 24.68], [-6.22, 8.5, 23.36], [-4.45, 8.97, 22.86], [-7.74, 9.75, 22.86], [-4.33, 7.12, 22.37], [-4.85, 9.24, 21.03], [-4.71, 7.37, 20.54], [-9.65, 5.87, 20.56], [-11.15, 7.1, 20.04], [-5.12, 7.63, 18.74], [-11.55, 7.37, 18.12], [-6.66, 8.87, 18.36], [-8.12, 10.13, 17.64], [-2.42, 5.46, 27.94], [-0.71, 5.98, 27.46], [-3.89, 6.66, 27.42], [-0.51, 4.07, 27.05], [-1.02, 6.19, 25.66], [-0.89, 4.34, 25.19], [-2.54, 7.44, 25.14], [0.87, 4.82, 24.68], [-1.29, 4.63, 23.36], [0.47, 5.11, 22.86], [-2.81, 5.88, 22.86], [0.59, 3.25, 22.35], [0.09, 5.39, 21.03], [0.22, 3.54, 20.52], [-1.44, 6.65, 20.58], [-2.95, 7.85, 20.06], [-0.16, 3.85, 18.6], [-3.43, 8.08, 18.06], [-1.73, 5.09, 18.28], [-3.26, 6.22, 17.7], [-13.91, 10.88, 27.94], [-12.2, 11.39, 27.46], [1.03, 2.8, 27.42], [-12.0, 9.49, 27.05], [-12.5, 11.61, 25.66], [-12.38, 9.76, 25.19], [2.38, 3.57, 25.14], [-10.62, 10.24, 24.68], [-12.78, 10.05, 23.36], [-11.02, 10.52, 22.86], [-14.3, 11.3, 22.86], [-10.89, 8.67, 22.36], [-11.41, 10.8, 21.04], [-11.28, 8.95, 20.53], [-12.93, 12.07, 20.6], [1.98, 4.01, 20.09], [-11.69, 9.24, 18.69], [1.6, 4.36, 18.12], [-13.19, 10.53, 18.21], [1.71, 2.52, 17.58], [-8.98, 7.01, 27.94], [-7.27, 7.53, 27.46], [-10.46, 8.21, 27.42], [-7.08, 5.62, 27.05], [-7.58, 7.74, 25.66], [-7.46, 5.89, 25.19], [-9.1, 8.99, 25.14], [-5.7, 6.37, 24.68], [-7.86, 6.18, 23.36], [-6.09, 6.65, 22.86], [-9.38, 7.43, 22.86], [-5.97, 4.8, 22.35], [-6.5, 6.91, 21.03], [-6.37, 5.05, 20.5], [-8.03, 8.16, 20.6], [-9.51, 9.41, 20.09], [-6.8, 5.31, 18.59], [-9.95, 9.77, 18.16], [-8.31, 6.6, 18.19], [-9.8, 7.9, 17.72]], "largest_force_eV_per_A": 0.042}, "run_times": ["structure search with the learned potential PET-MAD and D3 (190 atoms): 439 s on 16 vCPUs (AMD EPYC).", "r²SCAN+rVV10 relaxation of a slab in our DFT code, 3 runs (70 to 190 atoms): 25 to 1,682 s each on 16 vCPUs (AMD EPYC, Intel Xeon).", "r²SCAN+rVV10 single point of a slab in our DFT code, 3 runs (70 to 190 atoms): 59 to 1,045 s each on 16 vCPUs (Intel Xeon)."]}